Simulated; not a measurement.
{"material": "amorphous SiO₂/largely crystalline HfO₂ with an oxide layer of 50% Ag and 50% Dy", "family": "dipole layers between amorphous silica and largely crystalline hafnia", "design": {"dopant": "Ag", "codopant": "Dy", "share": 50}, "added_cations_1e14_per_cm2": {"Ag": 3.63, "Dy": 3.63}, "method": "Learned potentials made this structure. NEP89 quenched the two films, and PET-MAD relaxed them, and then, with every mass set to 25 u, melted the middle of the stack at 5000 K, held it at 3200 K for 4.5 ps, cooled it to 1400 K in 9 ps and then to 100 K, and relaxed it. r²SCAN in our DFT code at 500 eV (PAW, Γ point, dipole correction) then relaxed it for up to 12 steps, towards 0.12 eV/Å. Atoms tagged 0 stayed where the potentials put them, and those tagged 2 moved as one body. The undoped stacks' and crystalline oxides' values were calculated beforehand in our DFT code, with the same PAW files. A threshold shift is the vacuum step of a blank, which is the same stack with a layer of HfO₂, less this stack's. The learned potential is poor for open 4f shells, so it melted Y in place of Dy, and only the DFT relaxation tells the two apart. There Dy is trivalent, with its 4f electrons held in the core, so their levels are left out of the gap.", "check_against_measurements": "This method missed its check: for six elements, differences between mean shifts were 0.32 V off, where 0.25 was allowed and predicting no change gives 0.44. That supports a large change's direction, and not its size. The other quantities are unchecked. No measured shift was compared for Ag. Measured with Dy alone, in other stacks: about −0.25 V from a 1 nm cap, of which an unknown share reached the interface (Van Elshocht et al., Journal of Vacuum Science and Technology B 27, 209, 2009).", "limits": "There is no silicon channel, gate metal or fixed charge, and the layer was put at the interface by hand. The potentials have no explicit long-range electrostatics. PET-MAD's energies favour large dipoles more than r²SCAN's do, so it probably exaggerates differences between layers. The slab's free faces can set its gap. The melt's height is fixed by an assumed volume for each oxide, which the added thickness mostly repeats.", "note": "This is one small glass. Its step scatters from glass to glass by 0.6 to 1.2 V, depending on the layer, so only the mean of many is a prediction. A state's shares are as our DFT code divides it among the atoms, and another division would give other shares.", "caution": "Some of these results are doubtful; see the notes after them.", "zero_of_the_shifts": "The blank only adds HfO₂ to HfO₂, which should shift nothing, yet its vacuum step lies 0.26 ± 0.05 V from that of the stack with no layer, for an unknown cause. So the zero of these shifts is unsure by about that much, and those from the blank were mostly more negative than the measured ones.", "threshold_shift_of_all_cells_V": {"mean": -0.834, "standard_error": 0.084, "cells": 120, "mean_from_the_stack_with_no_layer": -0.566}, "r2SCAN": {"vacuum_step_hafnia_less_silica_eV": 0.757, "slab_gap_eV": 2.45, "highest_filled_state_shares": {"O": 0.96, "Si": 0.0, "Hf": 0.04, "Dy": 0.0, "Ag": 0.0}, "lowest_empty_state_shares": {"O": 0.53, "Si": 0.19, "Hf": 0.0, "Dy": 0.01, "Ag": 0.26}, "threshold_shift_V": -2.145, "largest_force_left_eV_per_angstrom": 0.039, "dopants": {"Ag": {"effective_coordination_number": 4.05, "oxygen_bond_angstrom": 2.392, "share_of_its_oxygens_on_Si": 0.76, "share_of_its_oxygens_on_Hf": 0.35}, "Dy": {"effective_coordination_number": 4.89, "oxygen_bond_angstrom": 2.216, "share_of_its_oxygens_on_Si": 0.42, "share_of_its_oxygens_on_Hf": 0.68}}, "Si_O_Si_bridges": 41, "oxygens_on_one_Si": 14, "O_O_bonds": 0}, "structure_from_the_learned_potentials": {"cell_angstrom": [10.5, 10.5, 29.0], "elements": "O O O Si O O Si Si O O O O O O Si O O Si Si O O O Si O O Si Si Si Si O O O Si Si O O O O O O O O O Si O Si O O O O O O Si Si Si O Si O Si O Si O O Si O Si Si O O O O O O O Hf O O O Hf O O O Hf O O O O Hf Hf Hf O Hf Hf Hf O Hf Hf O Hf O Hf Hf O O O Hf Hf O O O O O Hf O O O Hf O O O Hf Hf O Hf O Hf Hf O O O O O O O O O Hf O O O O O O O O Dy Dy O O Ag O Ag Dy Dy Ag Ag O O O O", "tags": "0010101110110011100001100000111101010111100011001100110001111111000011002121222112111212221121211121112122122111121222122221211111122211222212121111111111111111", "positions_angstrom": [[1.993, 1.491, 8.924], [4.124, 2.274, 7.527], [3.358, 7.074, 11.485], [9.264, 4.665, 6.002], [8.829, 8.761, 9.996], [5.684, 2.677, 5.495], [5.224, 9.297, 9.368], [4.52, 3.483, 11.082], [8.889, 0.906, 10.66], [8.797, 4.752, 7.557], [9.76, 10.311, 17.611], [0.872, 5.547, 9.33], [2.145, 7.383, 7.987], [10.11, 0.345, 8.679], [6.131, 6.123, 9.998], [8.965, 8.163, 12.496], [3.488, 3.553, 9.77], [0.971, 0.713, 7.916], [4.201, 2.12, 5.921], [4.209, 0.537, 5.559], [8.827, 8.846, 6.012], [5.392, 2.083, 10.818], [8.699, 10.264, 9.366], [0.707, 1.694, 6.633], [6.186, 9.282, 5.991], [2.077, 8.446, 6.754], [9.853, 7.606, 6.322], [4.667, 9.713, 6.38], [5.488, 0.485, 11.163], [3.75, 8.13, 14.552], [9.333, 6.091, 10.744], [6.822, 5.169, 8.873], [0.854, 7.152, 8.951], [9.089, 2.515, 10.985], [7.365, 2.613, 7.626], [5.312, 4.958, 10.879], [4.688, 10.034, 7.968], [4.259, 9.989, 10.551], [1.122, 5.64, 11.92], [1.028, 7.872, 10.414], [5.797, 0.18, 12.699], [10.065, 7.369, 7.948], [2.804, 2.816, 5.348], [7.881, 3.848, 8.544], [6.516, 10.166, 10.086], [8.764, 2.447, 14.047], [1.689, 9.894, 7.359], [1.978, 3.761, 7.625], [10.443, 3.481, 10.789], [5.401, 7.619, 9.306], [3.549, 8.567, 6.079], [7.71, 10.076, 8.015], [2.25, 8.712, 14.382], [0.13, 5.107, 10.729], [2.926, 2.761, 8.494], [8.186, 3.61, 5.329], [1.425, 3.113, 6.24], [7.041, 6.968, 11.051], [8.871, 9.391, 16.652], [7.364, 10.001, 16.336], [8.585, 7.536, 11.094], [7.368, 2.892, 14.76], [8.814, 3.339, 17.259], [1.816, 7.16, 11.746], [9.304, 6.249, 5.586], [7.235, 2.443, 6.004], [7.643, 9.903, 6.405], [7.726, 0.898, 5.713], [8.111, 3.264, 9.971], [3.755, 3.352, 12.449], [0.268, 4.088, 5.669], [0.856, 7.983, 5.77], [8.302, 4.891, 23.618], [0.496, 3.214, 18.344], [1.757, 3.138, 23.242], [1.736, 0.923, 19.492], [8.299, 1.391, 23.614], [0.286, 10.139, 21.857], [9.672, 8.388, 22.143], [4.332, 1.402, 20.056], [8.72, 0.804, 14.062], [0.284, 3.14, 21.855], [3.388, 6.733, 16.214], [9.636, 8.485, 20.069], [4.709, 4.677, 20.054], [3.009, 10.146, 21.659], [6.856, 8.134, 19.304], [1.758, 10.139, 23.244], [1.758, 6.637, 23.238], [7.009, 6.638, 23.246], [3.15, 6.506, 18.221], [8.954, 3.123, 19.271], [4.424, 8.391, 22.141], [6.143, 9.006, 17.699], [3.052, 8.391, 23.61], [0.077, 10.184, 19.425], [10.48, 7.035, 16.459], [0.124, 6.687, 18.426], [7.005, 3.138, 23.243], [4.613, 10.15, 17.936], [2.01, 3.002, 19.621], [5.325, 2.965, 19.22], [0.609, 1.39, 23.67], [4.19, 8.332, 20.058], [3.052, 4.888, 23.609], [9.672, 1.389, 22.143], [1.831, 6.763, 19.659], [5.861, 8.392, 23.671], [5.534, 3.138, 21.853], [7.146, 2.376, 19.284], [9.711, 1.414, 20.05], [1.74, 10.202, 14.067], [3.854, 3.218, 16.228], [3.011, 6.64, 21.655], [5.647, 3.468, 17.284], [5.536, 6.64, 21.856], [4.419, 1.388, 22.143], [0.611, 4.892, 23.668], [1.69, 8.895, 19.245], [8.26, 10.139, 21.66], [7.007, 10.139, 23.243], [9.67, 4.889, 22.143], [8.302, 8.389, 23.616], [0.232, 3.882, 16.403], [0.611, 8.386, 23.669], [8.608, 6.821, 19.336], [3.361, 10.113, 19.51], [5.247, 7.429, 16.988], [3.356, 3.034, 18.208], [1.45, 5.62, 16.21], [4.172, 5.088, 15.528], [8.259, 6.639, 21.66], [0.286, 6.638, 21.849], [5.86, 4.889, 23.668], [9.366, 5.536, 15.896], [9.693, 8.835, 15.362], [4.423, 4.889, 22.139], [5.858, 1.388, 23.669], [3.005, 3.134, 21.656], [3.051, 1.39, 23.619], [7.218, 5.639, 18.421], [8.256, 3.142, 21.659], [1.679, 4.898, 20.078], [5.538, 10.14, 21.85], [8.596, 7.936, 17.371], [6.398, 0.887, 14.694], [7.332, 4.578, 16.451], [1.395, 7.955, 13.123], [9.304, 4.971, 20.033], [3.425, 5.93, 9.439], [10.085, 3.077, 14.65], [2.036, 4.205, 13.711], [10.06, 9.715, 13.426], [5.266, 6.533, 19.208], [2.947, 1.494, 13.497], [4.959, 8.291, 12.559], [4.57, 1.689, 15.252], [1.695, 8.105, 15.815], [1.932, 3.009, 15.774], [8.619, 2.823, 12.465]]}, "structure_after_r2SCAN": {"cell_angstrom": [10.5, 10.5, 29.0], "elements": "O O O Si O O Si Si O O O O O O Si O O Si Si O O O Si O O Si Si Si Si O O O Si Si O O O O O O O O O Si O Si O O O O O O Si Si Si O Si O Si O Si O O Si O Si Si O O O O O O O Hf O O O Hf O O O Hf O O O O Hf Hf Hf O Hf Hf Hf O Hf Hf O Hf O Hf Hf O O O Hf Hf O O O O O Hf O O O Hf O O O Hf Hf O Hf O Hf Hf O O O O O O O O O Hf O O O O O O O O Dy Dy O O Ag O Ag Dy Dy Ag Ag O O O O", "tags": "0010101110110011100001100000111101010111100011001100110001111111000011002121222112111212221121211121112122122111121222122221211111122211222212121111111111111111", "positions_angstrom": [[1.993, 1.491, 8.924], [4.124, 2.274, 7.527], [3.358, 7.074, 11.441], [9.264, 4.665, 6.002], [8.832, 8.754, 9.979], [5.684, 2.677, 5.495], [5.226, 9.293, 9.369], [4.522, 3.477, 11.077], [8.868, 0.919, 10.633], [8.797, 4.752, 7.557], [9.737, 10.273, 17.543], [0.88, 5.545, 9.311], [2.145, 7.383, 7.987], [10.11, 0.345, 8.679], [6.131, 6.118, 9.985], [8.979, 8.136, 12.478], [3.499, 3.556, 9.755], [0.971, 0.713, 7.916], [4.201, 2.12, 5.921], [4.209, 0.537, 5.559], [8.827, 8.846, 6.012], [5.385, 2.074, 10.797], [8.692, 10.263, 9.372], [0.707, 1.694, 6.633], [6.186, 9.282, 5.991], [2.077, 8.446, 6.754], [9.853, 7.606, 6.322], [4.667, 9.713, 6.38], [5.485, 0.479, 11.159], [3.732, 8.156, 14.527], [9.337, 6.086, 10.707], [6.803, 5.162, 8.844], [0.854, 7.152, 8.951], [9.084, 2.521, 10.974], [7.365, 2.613, 7.626], [5.32, 4.951, 10.864], [4.688, 10.034, 7.968], [4.258, 9.983, 10.54], [1.126, 5.638, 11.892], [1.026, 7.873, 10.403], [5.793, 0.164, 12.686], [10.065, 7.369, 7.948], [2.804, 2.816, 5.348], [7.881, 3.848, 8.544], [6.519, 10.162, 10.079], [8.71, 2.426, 14.015], [1.689, 9.894, 7.359], [1.978, 3.761, 7.625], [10.445, 3.476, 10.759], [5.405, 7.618, 9.281], [3.549, 8.567, 6.079], [7.71, 10.076, 8.015], [2.227, 8.712, 14.37], [0.134, 5.103, 10.709], [2.926, 2.761, 8.494], [8.186, 3.61, 5.329], [1.425, 3.113, 6.24], [7.05, 6.957, 11.024], [8.818, 9.369, 16.603], [7.315, 9.979, 16.292], [8.591, 7.527, 11.079], [7.306, 2.86, 14.708], [8.762, 3.326, 17.199], [1.818, 7.158, 11.732], [9.304, 6.249, 5.586], [7.235, 2.443, 6.004], [7.643, 9.903, 6.405], [7.726, 0.898, 5.713], [8.109, 3.284, 9.97], [3.733, 3.351, 12.426], [0.268, 4.088, 5.669], [0.856, 7.983, 5.77], [8.254, 4.836, 23.541], [0.452, 3.152, 18.288], [1.71, 3.084, 23.165], [1.685, 0.874, 19.455], [8.252, 1.337, 23.536], [0.238, 10.085, 21.779], [9.625, 8.334, 22.066], [4.28, 1.359, 19.976], [8.666, 0.786, 13.996], [0.236, 3.086, 21.778], [3.333, 6.71, 16.197], [9.615, 8.411, 19.992], [4.664, 4.609, 19.974], [2.961, 10.092, 21.582], [6.813, 8.057, 19.287], [1.71, 10.085, 23.167], [1.711, 6.583, 23.16], [6.961, 6.584, 23.168], [3.08, 6.454, 18.189], [8.905, 3.058, 19.211], [4.377, 8.336, 22.063], [6.135, 8.952, 17.685], [3.005, 8.336, 23.533], [0.043, 10.124, 19.375], [10.409, 7.003, 16.398], [0.046, 6.619, 18.35], [6.957, 3.084, 23.165], [4.622, 10.121, 17.886], [1.979, 2.937, 19.558], [5.281, 2.905, 19.136], [0.562, 1.335, 23.593], [4.168, 8.308, 19.982], [3.005, 4.834, 23.531], [9.624, 1.335, 22.066], [1.721, 6.695, 19.608], [5.813, 8.338, 23.593], [5.486, 3.083, 21.775], [7.101, 2.312, 19.188], [9.658, 1.349, 19.97], [1.698, 10.196, 14.037], [3.806, 3.194, 16.166], [2.963, 6.586, 21.577], [5.608, 3.391, 17.188], [5.489, 6.586, 21.779], [4.372, 1.334, 22.065], [0.564, 4.837, 23.591], [1.655, 8.842, 19.146], [8.212, 10.085, 21.582], [6.96, 10.085, 23.165], [9.622, 4.835, 22.066], [8.255, 8.335, 23.539], [0.184, 3.858, 16.379], [0.564, 8.332, 23.592], [8.541, 6.759, 19.294], [3.319, 10.062, 19.437], [5.183, 7.41, 16.96], [3.311, 2.974, 18.13], [1.39, 5.61, 16.155], [4.098, 5.078, 15.484], [8.211, 6.585, 21.583], [0.239, 6.584, 21.771], [5.812, 4.834, 23.59], [9.306, 5.515, 15.833], [9.628, 8.814, 15.302], [4.376, 4.834, 22.061], [5.811, 1.334, 23.592], [2.958, 3.08, 21.578], [3.003, 1.336, 23.541], [7.143, 5.598, 18.352], [8.208, 3.088, 21.581], [1.611, 4.833, 20.016], [5.491, 10.086, 21.772], [8.522, 7.924, 17.318], [6.344, 0.872, 14.709], [7.276, 4.569, 16.408], [1.397, 7.946, 13.096], [9.24, 4.912, 19.959], [3.437, 5.918, 9.448], [10.028, 3.049, 14.618], [1.97, 4.176, 13.71], [10.04, 9.722, 13.423], [5.185, 6.495, 19.165], [2.874, 1.478, 13.415], [4.941, 8.284, 12.582], [4.485, 1.68, 15.135], [1.647, 8.086, 15.769], [1.877, 2.995, 15.709], [8.595, 2.837, 12.437]]}, "notes_on_the_results": {"known_limit": "Where our DFT code holds a lanthanide's 4f shell in the core, it uses pslibrary's PAW files with an added f projector. That projector was set by agreement with VASP, so a repeat in VASP isn't wholly independent. "}, "run_times": ["melt and quench of 2 cells with the learned potential PET-MAD, 64 runs (160 atoms): 2,062 to 4,887 s each on 4 vCPUs (AMD EPYC, Intel Xeon).", "r²SCAN relaxation in our DFT code, 120 runs (160 atoms): 135 to 909 s each on 16 vCPUs (AMD EPYC, Intel Xeon).", "HSE06 single point in our DFT code, 3 runs (160 atoms): 547 to 818 s each on 16 vCPUs (AMD EPYC)."]}